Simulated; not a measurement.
{"material": "amorphous Sc₀.₈Ta₀.₂O₁.₇ on InSb", "family": "amorphous insulators on silicon, germanium and other cubic channels", "design": {"channel": "InSb", "host": "Sc", "guest": "Ta", "share": 0.2, "nitrogen": 0}, "what": "band alignment of amorphous Sc₀.₈Ta₀.₂O₁.₇ and InSb(001), as the mean of 10 stacks", "method": "A stack is periodic, with two abrupt interfaces on InSb(001), and has no native oxide, interlayer or hydrogen. No fixed charge is added. Both of the channel's faces end in In. The insulator has just enough extra anions to take the electrons of the faces' cut bonds. The insulator was melted and quenched between the faces by the learned potential PET-MAD, with every mass set to 25 u, under restraints that keep the channel whole, its back bonds free of anions, the anions apart and the film unpolarised. Then r²SCAN relaxed it for up to about eight steps at one k-point, with the channel's inner planes held, and lined up the two sides by the potentials at their atoms. The insulator's edges are medians over 6 cells of the glass alone, which PET-MAD quenched and r²SCAN relaxed. They are from PBE0 with 1/ε∞ of exact exchange, in one snapshot of PET-MAD's zero-point and 300 K vibrations. The channel's edges are HSE06's at r²SCAN's lattice, with the valence edge raised as spin–orbit coupling raises r²SCAN's. The code is our DFT code, but for the channel's lattice and spin–orbit shift and the glass's ε∞, which are VASP's. VASP is version 6.6.1, in our patched build r9 for the channel, and our patched build r10 for the permittivity. Stacks and cells of the glass are tested by their structures, with limits of our own, and those that fail are left out of the means. A stack fails if no chain of bonds leads through its insulator, if it holds a molecule of N₂, or if it partly crystallised. A cell of the glass fails for either of the last two reasons, and also counts as partly crystallised if neighbouring cations' bond-order vectors q₆ overlap by over 0.5 on average. One with a bond between two anions is also run in r²SCAN on 2×2×2 k-points, and fails unless it has a gap of at least 0.5 eV there. Any that fail several tests are counted under only one. The method's own check against measurements was made without these tests. In 2 of the 6 cells of the glass that count, the conduction edge passes over a different number of empty levels in the snapshot than at rest, so its shift with the vibrations is partly a change of level. PET-MAD gives forces in two ways, as the gradient of its energy and by a quicker direct prediction, which needn't agree with it. The glass alone was quenched with the gradient. The stacks, and the glasses in the method's own check against measurements, were quenched with the direct forces. On average, the middles of the stacks' films are 86% as dense as the glass. The optical permittivity is from r²SCAN in VASP.", "check_against_measurements": {"summary": "This method failed its check, against internal photoemission from one group on 12 channels and photoemission from seven groups on silicon. Between channels, a change in the insulator's conduction edge over the channel's valence edge was 0.68 eV off (root mean square), where 0.5 was allowed and predicting no change gives 0.70. A change of insulator was 0.69 eV off for electrons, against 0.64, and 0.87 for holes, against 0.92. Without silica, both were about twice as far off as predicting no change. Against internal photoemission, the conduction edges of insulators other than silica lay 0.5 eV too low on silicon, on average, and 0.5 eV too high on germanium. Barriers for holes were 0.7 eV too high on average, and Al₂O₃'s and HfO₂'s on silicon 0.9 to 2.3 eV too high. Nine of the alloy channels weren't compared, SiGe among them. The channel's gap, which the barrier for electrons subtracts, is unchecked, as are the density, the permittivity and the bonds.", "properties": {}}, "caveats": ["The potential feels no long-range field, and it sets where the ions near the interface end up, and so the interface's dipole. Melting eight pairs again in r²SCAN moved their mean barriers by up to 0.7 eV, and the standard errors leave that out.", "A stack has a gap if r²SCAN gives it over 0.3 eV at its one k-point. The others are averaged in, and the mean is unsound if they are the majority.", "By our own rule, a cell is partly crystallised if its cations' strongest Bragg peak is over half a perfect crystal's. Glassy ones have 0.15 to 0.4 of it, and some lie between.", "The hybrid's gaps of these glasses can miss those of real films by about 2 eV either way. Silica's is 9.9 eV against a measured 8.9 (Afanas'ev and Stesmans, 2000)."], "caution": "Some of these results are doubtful; see the notes after them.", "percent_of_stacks_with_a_gap": 100.0, "channel_gap_ev": 0.017, "values": {"electron_barrier_ev": 3.072, "hole_barrier_ev": 2.678, "insulator_gap_ev": 5.766, "density_g_cm3": 4.777, "optical_permittivity": 4.193}, "standard_errors_of_sampling": {"electron_barrier_ev": 0.113, "hole_barrier_ev": 0.09, "insulator_gap_ev": 0.093, "density_g_cm3": 0.032, "optical_permittivity": 0.034}, "standard_deviation_between_stacks_ev": 0.261, "with_the_glass_edges_from": {"r2scan": {"electron_barrier_ev": 2.403, "hole_barrier_ev": 1.843}, "hse06": {"electron_barrier_ev": 2.862, "hole_barrier_ev": 2.51}, "dielectric_dependent_pbe0_at_rest": {"electron_barrier_ev": 3.205, "hole_barrier_ev": 2.846}}, "tests_of_the_structures": {"stacks": {"calculated": 10, "passed": 10}, "cells_of_the_glass": {"calculated": 6, "passed": 6}}, "definitions": "The barrier for holes is the channel's valence edge less the insulator's, and that for electrons is the insulator's conduction edge less the channel's. By our own rule, the glass's valence edge passes over one filled level for every 20 anions, which in oxides usually puts it 0.2 to 0.7 eV under the highest, and with nitrogen can put it further. Its conduction edge passes over up to as many empty levels that are spread over fewer than ten atoms.", "notes_on_the_results": {"caveats": ["The channel has next to no gap in this calculation, and any that the real one has would lower the barrier for electrons."]}, "run_times": ["r²SCAN and HSE06 on the channel's crystal in our DFT code (8 atoms): 59 s on 16 vCPUs (AMD EPYC).", "melt and quench of the insulator on the channel with PET-MAD, 10 runs (278 atoms): 1,258 to 1,585 s each on 16 vCPUs (AMD EPYC).", "r²SCAN relaxation of the stack in our DFT code, 10 runs (278 atoms): 503 to 849 s each on 16 vCPUs (AMD EPYC, Intel Xeon).", "melt, quench and vibrations of the glass with PET-MAD, on its energy's gradient, 6 runs (108 atoms): 2,922 to 3,204 s each on 4 vCPUs (Intel Xeon).", "r²SCAN relaxation of the glass in our DFT code, 6 runs (108 atoms): 87 to 781 s each on 16 vCPUs (AMD EPYC, Intel Xeon).", "levels of the glass in our DFT code, once with HSE06 and twice with dielectric-dependent PBE0, 6 runs (108 atoms): 212 to 793 s each on 16 vCPUs (AMD EPYC, Intel Xeon)."]}